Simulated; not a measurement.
{"property": "formation energy and charge levels of a defect in a 2D semiconductor or insulator", "host": "monolayer SnS₂ (1T)", "formula": "SnS2", "defect": "In on a site of Sn beside C on a site of S", "symbol": "In_Sn–C_S", "series": ["Atoms on a site of Sn, beside C on a site of S, in monolayer SnS₂, with what is put in changing", "Monolayers with In on the site of a cation beside C on the site of an anion, with the host changing"], "method": "Plane-wave PAW DFT in our DFT code, on a free-standing monolayer that repeats only in its plane, with no symmetry and no vibrations. r²SCAN+rVV10 made 87 rough relaxations in a cell of 36 sites at one k-point, from different sites, remade bonds, random moves and net spins, and from the lowest neutral shapes among 120 relaxations in a learned potential. The search had no starts from the learned potential PET-MAD. In 3,051 other cases its starts gave a neutral form over 0.1 eV (4% of a typical gap) below the other first starts' in 1.0%, and such a form of another defect in 2.4%. That test covered only neutral states. r²SCAN+rVV10 relaxed the lowest few at each charge in the main cell of 108 sites at Γ, and HSE06, which has no dispersion here, relaxed the lowest few of those, and each charge's shape at the next. r²SCAN+rVV10 also tried HSE06's lowest. rev-vdW-DF2 relaxed only r²SCAN+rVV10's lowest, or failing that HSE06's. Each of these three functionals has its own lattice, which is held. Forces were brought under 0.025 eV/Å. The charges from −2 to +2 were tried. The screened hybrid is a single point on HSE06's structure. It is r²SCAN with a share of exact exchange that follows the sheet's calculated screening, from 13% at short range to 100% at long range. Spin–orbit coupling is only in the values that name it, which are single points with any moment along the normal. Each listed charge's lowest state in the main cell was tested by our DFT code's search for lower electronic states. A charged cell is corrected to a lone defect by our own form of the dielectric-slab correction (after Komsa and others, Phys. Rev. X 4, 031044), with r²SCAN+rVV10's static polarisabilities and the far atoms' potentials.", "lab_check_and_known_error": "This kind missed its lab check for levels, sites and ionisation energies, and passed it for the type of doping. The levels were measured by tunnelling in Mo and W dichalcogenides on substrates, while these sheets are free, and are themselves uncertain by 0.1 to 0.35 eV. With spin–orbit shifts added, HSE06's one-electron levels missed 21 measured depths by 0.30 eV on average (14% of the gap, against a mark of 10%), mostly by being shallower, and ordered 87% of clearly different pairs rightly. Its charge transition levels missed 12 by 0.29 eV (15%), the screened hybrid's by 0.27 (14%), and both ordered only 55% rightly. HSE06 had the measured type of doping in 24 of 26 cases, and the site, shape or spin in 10 of 14, some of them measured on thicker crystals, and two hosts' ionisation energies missed by 3% on average. Before doubtful measurements were set aside those were 25 of 29, 10 of 15 and, for three hosts, 6%. No formation energy was checked against a measurement. In r²SCAN+rVV10, and mostly in Mo and W dichalcogenides, a cell about twice as large moved formation energies and levels by 0.02 eV on average (under 1% of the mean energy or gap), though a shallow carrier's can move by 0.2. In that functional VASP repeated 49 formation energies to 0.02 eV on average (0.7% of their mean size), and 99 levels to under 0.01 eV (0.3% of the gap). In 59 cases from across this kind, a search with three times the starts found an HSE06 state that was over 0.1 eV lower (4% of a typical gap) at 10 of 195 charges, by up to 0.85 eV, though at none in a Mo or W dichalcogenide.", "definitions": "A defect counts as named while its guests stay near their sites and no other atom leaves its own by most of a bond. Other defects of the same atoms, such as swaps, weren't searched in full. Charge transition levels are thermodynamic, between the lowest shapes and spins found at each charge, and include the weakly screened energy of charging a sheet in vacuum. Of the band gaps, only the screened hybrid's and G₀W₀'s have that energy too, so a level just beyond another method's edge (a negative depth) can be inside a free sheet's gap. The screened hybrid's depths can be a few tenths of an eV too large, as its gap is mostly wider than G₀W₀'s and lacks spin–orbit coupling. A substrate or a dielectric would narrow the gap, and make donors and acceptors shallower. A carrier spreads over the cell if its mean weight on the outer half of the atoms is over 60% of that on all. A charge that is only such a carrier isn't counted, and a method that doesn't hold a charge has no value for its levels. A defect that is positive at mid-gap acts as a donor, and one that is negative as an acceptor, while a neutral one may still be a deep trap. There two charges are given where a level lies within 0.1 eV, and a neutral defect's spread carrier counts as given up. The screening length is 2π times the in-plane polarisability. One-electron levels are Kohn–Sham eigenvalues above that method's valence band, aligned by the far atoms with no charge correction. They're among the ten bands on either side of the last filled one, less those that spread over the cell. Without spin or spin–orbit coupling each holds two electrons. HSE06's solid reservoirs have r²SCAN+rVV10's cells, which are scaled to its own minimum unless they hold layers, chains or molecules. In a limit that is rich in one of the host's elements, the monolayer sets the other's, and no further compound is considered. A method in which the monolayer is unstable against its elements has no such limits. Heights count from the bent sheet, and nearest atoms are in Å from the defect's middle, with z along the normal. Moments are Hirshfeld's. A small v is a vacancy.", "notes": ["In HSE06 and r²SCAN+rVV10 neutral In_Sn–C_S is metastable, since the same atoms are lower as another defect, which is described at the end. No barrier between them was calculated, and no other neutral value is of that form.", "In_Sn–C_S(0) is counted, in r²SCAN+rVV10 and the runs that start from it, with another shape. There: One In lies 0.15 Å sideways from a site of Sn, with 1 C at 2.15 Å and 4 S at 2.50, 2.53, 2.64 and 2.75 Å. From it, that site's other neighbours are 1 S at 3.17 Å. One C lies 0.70 Å from the sheet's middle plane, with 1 S at 1.69 Å, 1 Sn at 2.13 Å and 1 In at 2.15 Å. A site of S is empty, and around it Sn–Sn is 4.02 Å, against 3.66 Å in the perfect sheet. The two sites are 2.58 Å apart. Of the host's atoms, these have drawn apart: S–Sn from 2.57 to 3.08 Å. The sheet bends by 0.2 Å across the cell. The In and the C are 2.15 Å apart.", "In_Sn–C_S(-1) is counted, in r²SCAN+rVV10 and the runs that start from it, with another shape. There: One In lies 0.73 Å along the normal and 0.21 Å sideways from a site of Sn, with 1 C at 2.16 Å and 4 S at 2.45, 2.51, 2.63 and 2.94 Å. From it, that site's other neighbours are 1 S at 3.42 Å. One C lies 1.38 Å inwards and 0.49 Å sideways from a site of S, with 1 S at 1.87 Å, 2 Sn at 2.15 and 2.32 Å and 1 In at 2.16 Å. The two sites are 2.57 Å apart. The sheet bends by 0.3 Å across the cell. The In and the C are 2.16 Å apart.", "At the charge +2 the atoms ended in HSE06 as another defect than when neutral, or didn't settle, so the levels and the stable charges leave it out.", "At the charge +1 the atoms ended in HSE06 as another defect than when neutral, or didn't settle, so the levels and the stable charges leave it out."], "host_values": {"lattice_constants_Å": {"HSE06": [3.66], "r²SCAN+rVV10": [3.655], "rev-vdW-DF2": [3.683]}, "bonds_in_HSE06_Å": {"Sn–S": [2.56]}, "band_gap_eV": {"HSE06": 2.52, "screened hybrid": 3.58, "r²SCAN+rVV10": 1.95, "rev-vdW-DF2": 1.48, "r²SCAN+rVV10 with spin–orbit coupling": 1.96, "G₀W₀ from r²SCAN, on HSE06's structure": 3.38}, "valence_band_from_the_vacuum_eV": {"HSE06": -7.44, "screened hybrid": -8.03, "r²SCAN+rVV10": -7.11, "rev-vdW-DF2": -6.95, "r²SCAN+rVV10 with spin–orbit coupling": -7.11}, "static_screening_length_in_r²SCAN+rVV10_Å": 46.2, "carriers_trapped_by_the_perfect_sheet": {"about": "In the same cells and methods, the sheet with no defect was searched for a pair of holes or of electrons that traps itself, from joined atoms and broken bonds, and in HSE06 for a single carrier, from a few distortions. A positive depth means that they are lower trapped than in the band, and a negative one that the state is metastable. No barrier to trapping was calculated, and none of this was checked against a measurement.", "states": [{"carriers": "two holes", "structure_in_HSE06": "Of the host's atoms, these have drawn together: S–S from 3.66 to 2.11 Å. Of the host's atoms, these have drawn apart: S–Sn from 2.56 to 3.73 Å and S–Sn from 2.56 to 3.74 Å. The sheet bends by 0.2 Å across the cell.", "transition": "(+2/0)", "above_the_valence_band_eV": {"HSE06": 0.08, "screened hybrid": 0.51, "r²SCAN+rVV10": -0.37}}]}, "formation_energy_eV_per_formula_unit": {"HSE06": -1.36, "r²SCAN+rVV10": -1.38, "rev-vdW-DF2": -1.11}}, "formation_energy_when_neutral_eV": {"caution": "Some of these results are doubtful; see the notes after them.", "from solid In (I4/mmm), graphite, α-Sn and α-S": {"HSE06": 4.51, "r²SCAN+rVV10": 4.68, "rev-vdW-DF2": 4.37}, "on the two limits": "They are lower bounds, since a guest's own compounds with the host's elements may form first, which can raise them by several eV.", "Sn-rich, with In from solid In (I4/mmm) and C from graphite": {"HSE06": 3.83, "r²SCAN+rVV10": 3.99, "rev-vdW-DF2": 3.81}, "S-rich, with In from solid In (I4/mmm) and C from graphite": {"HSE06": 3.15, "r²SCAN+rVV10": 3.3, "rev-vdW-DF2": 3.26}, "notes_on_the_results": {"caution": ["At the charge 0, r²SCAN+rVV10 has another shape or spin than HSE06, and rev-vdW-DF2 starts from that. At the charge 0 the same atoms were 0.4 eV lower as another defect, in HSE06, which isn't counted."]}}, "energy_to_part_it_into_its_two_neutral_defects_eV": {"HSE06": 1.62, "r²SCAN+rVV10": 1.25, "rev-vdW-DF2": 1.08}, "charge_with_the_Fermi_level_at_mid_gap": {}, "charges_stable_within_the_gap": {"HSE06": [0, -1], "screened hybrid": [0, -1, -2]}, "charge_transition_levels": [{"transition": "(0/-1)", "caution": "Some of these results are doubtful; see the notes after them.", "from_the_vacuum_eV": {"HSE06": -5.12, "screened hybrid": -5.12, "r²SCAN+rVV10": -5.21, "rev-vdW-DF2": -5.28, "r²SCAN+rVV10 with spin–orbit coupling": -5.2}, "above_the_valence_band_eV": {"HSE06": 2.32, "screened hybrid": 2.9, "r²SCAN+rVV10": 1.91, "rev-vdW-DF2": 1.66, "r²SCAN+rVV10 with spin–orbit coupling": 1.91}, "below_the_conduction_band_eV": {"HSE06": 0.2, "screened hybrid": 0.68, "r²SCAN+rVV10": 0.05, "rev-vdW-DF2": -0.18, "r²SCAN+rVV10 with spin–orbit coupling": 0.05}, "notes_on_the_results": {"caution": ["At the charge 0, r²SCAN+rVV10 has another shape or spin than HSE06, and rev-vdW-DF2 starts from that. At the charge -1, r²SCAN+rVV10 has another shape or spin than HSE06, and rev-vdW-DF2 starts from that. At the charge 0 the same atoms were 0.4 eV lower as another defect, in HSE06, which isn't counted. At the charge -1 the same atoms were 0.5 eV lower as another defect, in r²SCAN+rVV10's rough search, which isn't counted."]}}, {"transition": "(-1/-2)", "caution": "Some of these results are doubtful; see the notes after them.", "from_the_vacuum_eV": {"HSE06": -4.48, "screened hybrid": -4.92, "r²SCAN+rVV10": -4.71, "rev-vdW-DF2": -4.39, "r²SCAN+rVV10 with spin–orbit coupling": -4.71}, "above_the_valence_band_eV": {"HSE06": 2.96, "screened hybrid": 3.11, "r²SCAN+rVV10": 2.4, "rev-vdW-DF2": 2.56, "r²SCAN+rVV10 with spin–orbit coupling": 2.4}, "below_the_conduction_band_eV": {"HSE06": -0.44, "screened hybrid": 0.48, "r²SCAN+rVV10": -0.45, "rev-vdW-DF2": -1.07, "r²SCAN+rVV10 with spin–orbit coupling": -0.44}, "notes_on_the_results": {"caution": ["At the charge -1, r²SCAN+rVV10 has another shape or spin than HSE06, and rev-vdW-DF2 starts from that. At the charge -1 the same atoms were 0.5 eV lower as another defect, in r²SCAN+rVV10's rough search, which isn't counted."]}}], "agreement_of_the_methods": "HSE06, r²SCAN+rVV10 and rev-vdW-DF2 agree on the sign of the formation energy from the elements, and span 0.31 eV, or 7% of the largest. From the vacuum, the 4 functionals' (0/-1) levels span 0.16 eV, or 6% of HSE06's gap. From the vacuum, the 4 functionals' (-1/-2) levels span 0.53 eV, or 21% of HSE06's gap.", "states": [{"charge": 0, "method": "HSE06", "net_spin_μB": 1, "structure": "One In lies 0.33 Å along the normal and 0.29 Å sideways from a site of Sn, with 5 S at 2.47, 2.49, 2.56 and 2.64 (×2) Å. One C lies in the sheet's middle plane, bridging two atoms, with 2 S at 1.80 and 1.83 Å and 2 Sn at 2.12 and 2.27 Å. A site of S is empty, and around it Sn–Sn is 4.08 Å, against 3.66 Å in the perfect sheet. The two sites are 2.57 Å apart. Of the host's atoms, these have drawn apart: S–Sn from 2.56 to 3.04 Å and S–Sn from 2.56 to 3.05 Å. The sheet bends by 0.3 Å across the cell. The In and the C are 4.10 Å apart.", "largest_moments_μB": ["Sn 0.25", "S 0.12", "S 0.12", "S 0.10", "S 0.08", "S 0.06"], "Bader_charges_e": ["In +1.38", "C -0.81"], "one_electron_levels_in_the_gap_eV": {"HSE06": ["0.50: up, filled, 77% on S, 13% on Sn, 10% on C", "1.69: up, filled, 65% on S, 33% on Sn", "0.57: down, filled, 77% on S, 13% on Sn, 10% on C", "2.33: down, empty, 64% on S, 35% on Sn"], "r²SCAN+rVV10 with spin–orbit coupling": ["0.90: filled", "0.99: filled", "1.04: filled"]}, "nearest_atoms": ["In 0.12 -2.16 -0.52", "C -0.26 1.91 -0.19", "S -1.04 3.00 1.02", "S 0.15 2.77 -1.75", "Sn -2.01 0.86 -0.77", "Sn 1.94 1.41 0.06", "S -1.69 -2.90 1.14", "S 1.86 -2.95 1.30", "S 0.16 -4.31 -1.73", "S 1.89 -0.68 -1.45", "S -1.83 -1.17 -2.00", "Sn 0.29 4.77 -0.23", "S 2.04 3.63 1.38", "Sn -1.69 -5.12 -0.15", "Sn 1.97 -5.10 -0.08", "S 3.68 0.26 1.49", "Sn 3.70 -1.86 -0.01", "S -3.42 0.14 1.10", "Sn -3.61 -2.05 -0.27", "S -3.64 2.27 -1.83"], "next_states_found": [{"higher_by_eV": {"HSE06": 0.07}, "net_spin_μB": 1, "structure": "One In lies 0.14 Å sideways from a site of Sn, with 1 C at 2.14 Å and 4 S at 2.49, 2.53, 2.65 and 2.77 Å. From it, that site's other neighbours are 1 S at 3.16 Å. One C lies 0.67 Å from the sheet's middle plane, with 1 S at 1.70 Å, 1 Sn at 2.12 Å and 1 In at 2.14 Å. A site of S is empty, and around it Sn–Sn is 4.07 Å, against 3.66 Å in the perfect sheet. The two sites are 2.57 Å apart. Of the host's atoms, these have drawn apart: S–Sn from 2.56 to 3.06 Å. The sheet bends by 0.2 Å across the cell. The In and the C are 2.14 Å apart."}]}, {"charge": -1, "method": "HSE06", "net_spin_μB": 0, "structure": "One In lies 0.37 Å along the normal and 0.28 Å sideways from a site of Sn, with 5 S at 2.48, 2.50, 2.59, 2.61 and 2.64 Å. One C lies in the sheet's middle plane, bridging two atoms, with 2 S at 1.79 and 1.83 Å and 2 Sn at 2.13 and 2.24 Å. A site of S is empty, and around it Sn–Sn is 4.11 Å, against 3.66 Å in the perfect sheet. The two sites are 2.57 Å apart. Of the host's atoms, these have drawn apart: S–Sn from 2.56 to 3.04 Å and S–Sn from 2.56 to 3.09 Å. The sheet bends by 0.3 Å across the cell. The In and the C are 4.01 Å apart.", "Bader_charges_e": ["In +1.38", "C -0.81"], "one_electron_levels_in_the_gap_eV": {"HSE06": ["0.17: filled, 89% on S, 8% on Sn", "0.61: filled, 78% on S, 14% on Sn, 8% on C", "1.55: filled, 66% on S, 32% on Sn"], "r²SCAN+rVV10 with spin–orbit coupling": ["0.07 (×2): filled", "0.14 (×2): filled", "0.47 (×2): filled", "0.65 (×2): filled", "0.76 (×2): filled"]}, "charge_correction_eV": 0.56, "nearest_atoms": ["In 0.10 -2.12 -0.57", "C -0.21 1.86 -0.20", "S -0.93 2.90 1.07", "S 0.13 2.77 -1.75", "Sn -2.04 0.90 -0.72", "Sn 1.97 1.40 0.01", "S -1.71 -2.89 1.11", "S 1.83 -2.92 1.25", "S 0.12 -4.30 -1.76", "S 1.92 -0.70 -1.53", "S -1.85 -1.13 -1.99", "Sn 0.23 4.77 -0.21", "S 2.05 3.62 1.36", "Sn 1.94 -5.07 -0.11", "Sn -1.72 -5.10 -0.17", "S -3.45 0.14 1.14", "Sn 3.69 -1.85 -0.07", "S 3.70 0.25 1.45", "Sn -3.63 -2.02 -0.27", "S -3.69 2.28 -1.75"], "next_states_found": [{"higher_by_eV": {"HSE06": 0.06}, "net_spin_μB": 0, "structure": "One In lies 0.77 Å along the normal and 0.19 Å sideways from a site of Sn, with 1 C at 2.16 Å and 4 S at 2.45, 2.50, 2.64 and 2.94 Å. From it, that site's other neighbours are 1 S at 3.48 Å. One C lies 1.36 Å inwards and 0.50 Å sideways from a site of S, with 1 S at 1.86 Å, 2 Sn at 2.14 and 2.31 Å and 1 In at 2.16 Å. The two sites are 2.57 Å apart. The sheet bends by 0.3 Å across the cell. The In and the C are 2.16 Å apart."}, {"higher_by_eV": {"HSE06": 0.52}, "net_spin_μB": 2, "structure": "One In lies 0.20 Å along the normal from a site of Sn, with 1 C at 2.55 Å and 5 S at 2.59 (×3) and 2.65 (×2) Å. One C lies 0.57 Å inwards and 0.20 Å sideways from a site of S, with 2 Sn at 2.18 Å and 1 In at 2.55 Å. The two sites are 2.56 Å apart. The In and the C are 2.55 Å apart."}]}, {"charge": -2, "method": "HSE06", "net_spin_μB": 1, "structure": "One In lies 0.07 Å along the normal and 0.08 Å sideways from a site of Sn, with 1 C at 2.20 Å and 5 S at 2.66 (×3) and 2.74 (×2) Å. One C lies 0.63 Å inwards from a site of S, with 2 Sn at 2.15 Å and 1 In at 2.20 Å. The two sites are 2.57 Å apart. The In and the C are 2.21 Å apart.", "largest_moments_μB": ["C 0.74", "S 0.05"], "Bader_charges_e": ["In +1.42", "C -1.07"], "one_electron_levels_in_the_gap_eV": {"HSE06": ["0.13: up, filled, 92% on S, 8% on Sn", "0.16: up, filled, 93% on S, 7% on Sn", "0.20: up, filled, 91% on S, 8% on Sn", "0.37: up, filled, 92% on S, 5% on Sn", "0.52: up, filled, 69% on S, 20% on C, 9% on Sn", "0.70: up, filled, 51% on S, 40% on C, 7% on Sn", "0.84: up, filled, 50% on S, 42% on C", "0.13: down, filled, 92% on S, 8% on Sn", "0.17: down, filled, 92% on S, 7% on Sn", "0.23: down, filled, 91% on S, 7% on Sn", "0.39: down, filled, 91% on S, 5% on Sn", "0.72: down, filled, 67% on S, 22% on C, 11% on Sn", "0.96: down, filled, 59% on S, 28% on C, 7% on Sn, 6% on In"], "r²SCAN+rVV10 with spin–orbit coupling": ["0.13 (×2): filled", "0.18 (×2): filled", "0.23 (×2): filled", "0.42 (×2): filled", "0.55: filled", "0.70: filled", "0.75: filled", "0.90: filled", "0.97: filled"]}, "charge_correction_eV": 2.42, "nearest_atoms": ["In 0.00 -1.04 0.01", "C 0.00 1.04 0.75", "Sn -1.73 1.99 -0.11", "Sn 1.73 1.99 -0.10", "S 0.00 -3.25 -1.45", "S 1.92 -2.20 1.45", "S -1.92 -2.20 1.45", "S 1.98 -0.08 -1.62", "S -1.98 -0.08 -1.62", "S 0.00 3.25 -1.67", "Sn 1.81 -4.24 0.00", "Sn -1.81 -4.24 0.00", "Sn 3.62 -1.10 -0.07", "Sn -3.62 -1.10 -0.07", "S 3.65 0.99 1.41", "S -3.65 0.99 1.41", "S -1.80 4.19 1.38", "S 1.80 4.19 1.38"]}], "lowest_neutral_shapes_of_the_search": [{"method": "r²SCAN+rVV10, roughly, in the small cell", "above_the_lowest_eV": 0.0, "net_spin_μB": 1, "structure": "One In lies 0.22 Å along the normal and 0.16 Å sideways from a site of Sn, with 1 C at 2.13 Å and 4 S at 2.48, 2.55, 2.63 and 2.80 Å. From it, that site's other neighbours are 1 S at 3.13 Å. One C lies 0.49 Å from the sheet's middle plane, with 1 S at 1.71 Å, 1 Sn at 2.11 Å and 1 In at 2.13 Å. A site of S is empty, and around it Sn–Sn is 3.97 Å, against 3.66 Å in the perfect sheet. The two sites are 2.57 Å apart. Of the host's atoms, these have drawn apart: S–Sn from 2.57 to 3.04 Å. The In and the C are 2.14 Å apart."}, {"method": "r²SCAN+rVV10, roughly, in the small cell", "above_the_lowest_eV": 0.24, "net_spin_μB": 1, "structure": "One In lies 0.31 Å along the normal and 0.22 Å sideways from a site of Sn, with 5 S at 2.47, 2.49, 2.57, 2.64 and 2.66 Å. One C lies 0.13 Å from the sheet's middle plane, bridging two atoms, with 2 S at 1.81 and 1.86 Å and 2 Sn at 2.11 and 2.28 Å. A site of S is empty, and around it Sn–Sn is 4.10 Å, against 3.66 Å in the perfect sheet. The two sites are 2.57 Å apart. Of the host's atoms, these have drawn apart: S–Sn from 2.57 to 3.04 Å. The sheet bends by 0.2 Å across the cell. The In and the C are 3.95 Å apart."}], "the_same_neutral_atoms_as_another_defect": {"lower_by_eV": {"HSE06": 0.4, "r²SCAN+rVV10": 0.57}, "method": "HSE06", "net_spin_μB": 1, "structure": "One S lies 1.18 Å outwards and 0.17 Å sideways from a site of S, with 1 C at 1.64 Å. From it, that site's other neighbours are 2 Sn at 3.26 and 3.51 Å. One In lies 0.10 Å along the normal and 0.17 Å sideways from a site of Sn, with 1 C at 2.34 Å and 4 S at 2.52, 2.59 (×2) and 2.63 Å. One C lies 0.44 Å inwards and 0.05 Å sideways from a site of S, with 1 S at 1.64 Å, 2 Sn at 2.29 Å and 1 In at 2.34 Å. A site of S is empty, and around it Sn–Sn is 4.03 Å, against 3.66 Å in the perfect sheet. The sheet bends by 0.2 Å across the cell. The In and the C are 2.33 Å apart."}, "run_times": ["r²SCAN+rVV10 single point in our DFT code (36 atoms): 12 s on 4 vCPUs (AMD EPYC).", "r²SCAN+rVV10 rough relaxations of the search, up to eight in turn, in our DFT code, 21 runs (36 atoms): 41 to 1,052 s each on 4 vCPUs (AMD EPYC 9755).", "relaxations with a learned potential, and not DFT (36 atoms): 8 s on one shared H100.", "r²SCAN+rVV10 single point in our DFT code, 7 runs (108 atoms): 27 to 174 s each on 16 vCPUs (AMD EPYC, AMD EPYC 9755, Intel Xeon Platinum 8488C).", "r²SCAN+rVV10 relaxation in our DFT code, 18 runs (108 atoms): 131 to 382 s each on 16 vCPUs (AMD EPYC 9755).", "HSE06 single point in our DFT code (108 atoms): 14 s on one H100.", "HSE06 relaxation in our DFT code, 21 runs (108 atoms): 14 to 36 s each on one H100.", "r²SCAN+rVV10 search for a lower electronic state in our DFT code, 8 runs (108 atoms): 217 to 330 s each on 16 vCPUs (AMD EPYC 9755).", "HSE06 search for a lower electronic state in our DFT code, 8 runs (108 atoms): 26 to 35 s each on one H100.", "screened hybrid single point in our DFT code (108 atoms): 26 s on one H200.", "screened hybrid single point with a search for a lower electronic state in our DFT code, 5 runs (108 atoms): 37 to 76 s each on one H100.", "rev-vdW-DF2 single point in our DFT code (108 atoms): 23 s on 16 vCPUs (AMD EPYC).", "rev-vdW-DF2 relaxation with a search for a lower electronic state in our DFT code, 5 runs (108 atoms): 167 to 482 s each on 16 vCPUs (AMD EPYC 9755).", "r²SCAN+rVV10 spin–orbit single point in our DFT code (108 atoms): 13 s on one H200.", "r²SCAN+rVV10 spin–orbit single point with a search for a lower electronic state in our DFT code, 5 runs (108 atoms): 12 to 31 s each on one H100."]}